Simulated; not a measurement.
{"formula": "MgNi14Ir", "space_group": "Amm2", "property": "magnetocrystalline anisotropy and orbital moments", "method": {"name": "r²SCAN with spin–orbit coupling, in the projected form, by second variation, summed by tetrahedra, without the spins' canting", "program": "dft", "known_error": "On 20 ferromagnetic metals in our tests, given their measured structures and orders, it had the measured easy direction for 16 and the anisotropy constant within a factor of two for 10, but another order can reverse its sign. r²SCAN has no unique form for spins that can tilt. On 60 random magnets with small cells, in the DFT code but with smearing, older PAW data and coarser k-meshes, the spin–orbit part in its multicollinear form, which we trust less, differed from the projected form's by a median of 21%, and had the other sign for 6."}, "notes": ["The anisotropy field is 2K/M, the magnetic hardness is √(K/μ₀M²), and the bound on the energy product is for a coercivity as large as that field.", "With so heavy an element, second variation can be a third off a self-consistent result.", "The anisotropy is for 0 K, and includes the dipolar energy. We haven't tested the orbital moments against measurements.", "An element's sites are numbered as they come in the structure.", "The remaining notes are on the crystal's structure and ground state.", "r²SCAN can give a metal moments that are too large, or that the real one lacks, and can choose the wrong order."], "values": {"anisotropy_constant_MJ_per_m3": 0.45, "anisotropy_energy_meV_per_magnetic_atom": 0.033, "easy_axis": "c", "hard_axis": "b", "direction_is_clear_of_the_k_point_error": true, "anisotropy_field_T": 1.7, "magnetic_hardness_parameter": 1.14, "bound_on_the_energy_product_kJ_per_m3": 87, "spin_magnetisation_T": 0.66, "orbital_moments_μB": {"spins along c": {"Ni1": 0.047, "Ni2": 0.058, "Ni3": 0.052, "Ni4": 0.053, "Ni5": 0.049, "Ni6": 0.048, "Ni7": 0.045, "Ir": 0.089}, "spins along a": {"Ni1": 0.049, "Ni2": 0.053, "Ni3": 0.051, "Ni4": 0.056, "Ni5": 0.024, "Ni6": 0.051, "Ni7": 0.051, "Ir": 0.091}}}, "structure": {"cell": {"a": 8.175, "b": 5.018, "c": 8.669}, "sites": [["Mg", "2a", 0, 0, 0], ["Ni", "2b", 0.5, 0, 0.1671], ["Ni", "2b", 0.5, 0, 0.666], ["Ni", "4c", 0.251, 0, 0.332], ["Ni", "4c", 0.257, 0, 0.832], ["Ni", "4d", 0, 0.2498, 0.2497], ["Ni", "4e", 0.5, 0.2478, 0.415], ["Ni", "8f", 0.2578, 0.2489, 0.5844], ["Ir", "2a", 0, 0, 0.4998]], "relaxed_in": "r²SCAN", "starting_structure": "a calculated one from the Alexandria database"}, "ground_state": {"method": "r²SCAN", "program": "dft", "energy_above_hull_meV_per_atom": 71, "magnetic_order": "ferromagnetic"}, "notes_on_the_results": {"notes": ["Spin–orbit coupling is added to the collinear state by second variation. In r²SCAN the spin moments within atomic spheres are Mg −0.04, Ni1 0.74, Ni2 0.83, Ni3 0.77, Ni4 0.83, Ni5 0.63, Ni6 0.82, Ni7 0.75, Ir 0.45 μB. The magnetic atoms are taken to be those of Ni1, Ni2, Ni3, Ni4, Ni5, Ni6, Ni7 and Ir.", "The easiest direction is c. Spins along a cost 0.0333 meV per magnetic atom more, and along b, the hardest, 0.1204. The barrier between the first two is K = 0.45 MJ/m³, to within about 0.09 from the k-points and how they are summed.", "In meV per magnetic atom, the energy along a less that along c is made of +0.0197 from spin–orbit coupling in second variation with smearing, +0.0132 from removing the smearing and +0.0005 from the dipolar fields between the atoms (without a sample's shape). Half the change in each element's spin–orbit energy is Mg −0.0001, Ni −0.0053, Ir +0.0026. That splits what two elements cause together equally between them, and would add up to the first part if second order were exact. Here the shares add up to −0.0028, which is far from it, so they are at best a rough guide to which element causes the anisotropy.", "Orbital moments are means over a site's atoms, projected on orthogonalised (Löwdin) atomic orbitals, in second variation, and positive where parallel to the atom's spin.", "The dipolar part is summed over the spin density of the run without spin–orbit coupling. It leaves out each atom's field on itself, taking an atom to be all the points that lie nearest to it. With touching spheres as the atoms, it would be +0.0004 meV per magnetic atom, in place of +0.0005.", "In its projected form, r²SCAN sees the spin density only along the direction that is being tested, so a tilt of the spins away from that direction has no exchange field. Symmetry lets the spins cant when they lie along some of these directions. The projected form leaves out the energy of that canting, which can exceed the whole anisotropy, and reverse its sign.", "The finest k-mesh has 6,912 points. The directions' energies are summed on it by tetrahedra, which have no smearing but converge more slowly with the k-mesh. The density, the spin and orbital moments and the elements' shares have a Gaussian smearing of 0.1 eV. The PAW data and the cutoff, of 627 eV, are the defaults of the DFT code."]}, "run_times": {"this_property": ["r²SCAN single point (16 atoms, 256 k-points, spin-polarised): 1.8 min on 8 vCPUs (Intel Xeon).", "NumPy and SciPy, dipolar sum over the spin density: 10 s on 8 vCPUs (Intel Xeon).", "r²SCAN single point with force-theorem magnetic anisotropy, continued from the converged state, 2 runs (16 atoms, 256 k-points, spin-polarised): 17 min (2,048-point k-mesh for the non-self-consistent bands) and 35 min (6,912-point k-mesh for the non-self-consistent bands) on 8 vCPUs (Intel Xeon).", "Together these used 7.1 vCPU-hours."]}}